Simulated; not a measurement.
{"formula": "InTaO3", "space_group": "C2/m", "property": "barrier to an ion's migration", "of": {"ion": "In", "charge": 1, "mechanism": "vacancy", "path": "the easiest"}, "method": {"name": "a search for hops in the learned potential PET-MAD, which gave no path to be calculated in r²SCAN", "program": "UPET 0.3.1 and ASE 3.30", "known_error": "For vacancies of singly charged cations in eleven crystals in our tests, plain r²SCAN missed measured barriers by 0.1 eV on average, and at worst by 0.3 eV."}, "notes": ["Within one search, any second potential only recalculates the energies, with no atom moved, and its figures aren't given here.", "The values leave out spin–orbit coupling.", "The remaining notes are on the crystal's structure and ground state.", "The gap of an oxide of Zn, Cd, In or tetravalent Sn in r²SCAN is often half the real one."], "caution": "Some of these results are doubtful; see the notes after them.", "structure": {"cell": {"a": 9.548, "b": 8.367, "c": 8.643, "beta": 100.04}, "sites": [["In", "4g", 0, 0.2198, 0], ["In", "4i", 0.2623, 0, 0.7555], ["Ta", "4h", 0, 0.2975, 0.5], ["Ta", "4i", 0.233, 0, 0.3143], ["O", "4i", 0.125, 0, 0.1135], ["O", "4i", 0.3793, 0, 0.5507], ["O", "8j", 0.1166, 0.1585, 0.41], ["O", "8j", 0.132, 0.3294, 0.7024]], "relaxed_in": "r²SCAN", "starting_structure": "a calculated one from the Open Quantum Materials Database"}, "values": {"barrier_eV": null}, "ground_state": {"method": "r²SCAN", "program": "dft", "energy_above_hull_meV_per_atom": 79, "magnetic_order": "none"}, "notes_on_the_results": {"notes": ["No barrier is given, since in the learned potential PET-MAD the atoms round the vacancy rearrange too far for it to be followed from site to site, which can be a sign that the crystal itself is unstable. That rests on structures that the potential relaxed and DFT didn't."]}, "run_times": {"this_property": ["The learned potential PET-MAD, relaxations and nudged elastic bands for a vacancy's hops, unfinished (59 atoms): 49 s on 16 vCPUs (AMD EPYC)."]}}